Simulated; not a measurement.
{"formula": "CrTiN", "space_group": "P4/nmm", "property": "Bader charges", "method": {"name": "r²SCAN, with Bader's analysis of the density", "program": "our DFT code", "known_error": "In our tests on over 100 crystals, our DFT code's and VASP's mean charges of an element differed by 0.01 e in the median, and by about 0.3 e at most, in perchlorates, where our DFT code's match a calculation with all the electrons."}, "notes": ["A Bader charge is not an oxidation state: in a salt it's usually smaller, and in an alloy it also counts how the atoms share the space.", "Our own script averages the atoms' charges, and gives any maximum of the density on a bond between two like atoms of a non-metal or metalloid to those atoms.", "Electrons between the atoms, as in an electride, count as an atom's unless the density has a maximum there.", "The remaining notes are on the crystal's structure and ground state.", "r²SCAN can give a metal moments that are too large, or that the real one lacks, and can choose the wrong order.", "r²SCAN puts the magnetic metals Cr, Fe and Co too low in energy beside many of their compounds, so this crystal's energy above the hull may be too high."], "values": {"mean_charges_e": {"Cr": 0.08, "Ti": 1.73, "N": -1.81}, "mean_basin_volumes_Å3": {"Cr": 13.2, "Ti": 8.2, "N": 10.8}}, "structure": {"origin_choice": 2, "cell": {"a": 2.991, "c": 7.201}, "sites": [["Cr", "2c", 0.25, 0.25, 0.0856], ["Ti", "2c", 0.25, 0.25, 0.6436], ["N", "2c", 0.25, 0.25, 0.3581]], "relaxed_in": "r²SCAN", "starting_structure": "a calculated one from the Alexandria database"}, "ground_state": {"method": "r²SCAN", "program": "our DFT code", "energy_above_hull_meV_per_atom": 58, "magnetic_order": "antiferromagnetic"}, "run_times": {"this_property": ["Our DFT code, r²SCAN single point with Bader charges (12 atoms, 676 k-points, spin-polarised): 32 s on 16 vCPUs (AMD EPYC)."]}}